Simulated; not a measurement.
{"formula": "Ba7CoV6O21Cl4", "space_group": "Cmcm", "property": "band gap", "method": {"name": "HSE06, without phonons or spin–orbit coupling", "program": "dft", "known_error": "In our tests on 44 magnetic insulators of 3d metals, HSE06 missed the measured gap, mostly an edge of absorption, by 0.7 eV on average, and was usually too wide."}, "notes": ["Excitations within a partly filled d shell can absorb light far below this gap.", "Coordinates of k are in the reciprocal axes of the conventional cell.", "The remaining notes are on the crystal's structure and ground state.", "r²SCAN+U can choose the wrong magnetic order, or give one to a crystal that really has none."], "caution": "The crystal's structure or ground state is in some doubt; see the notes after the results.", "structure": {"cell": {"a": 16.756, "b": 10.601, "c": 14.803}, "sites": [["Ba", "4c", 0, 0.1377, 0.25], ["Ba", "8g", 0.1524, 0.6948, 0.25], ["Ba", "16h", 0.1459, 0.3087, 0.0381], ["Co", "4a", 0, 0, 0], ["V", "8f", 0, 0.492, 0.1375], ["V", "16h", 0.1711, 0.0035, 0.1316], ["O", "4c", 0, 0.5565, 0.25], ["O", "8f", 0, 0.3332, 0.1263], ["O", "8g", 0.1464, 0.98, 0.25], ["O", "16h", 0.085, 0.4552, 0.5914], ["O", "16h", 0.0885, 0.0737, 0.0852], ["O", "16h", 0.1942, 0.1378, 0.588], ["O", "16h", 0.2468, 0.1037, 0.1171], ["Cl", "8f", 0, 0.183, 0.6105], ["Cl", "8g", 0.1647, 0.3265, 0.25]], "relaxed_in": "r²SCAN+U (U = 2.3 eV on Co and 1 eV on V)", "starting_structure": "a calculated one from the Materials Project"}, "values": {"band_gap_eV": 3.94, "gap_type": "direct", "valence_top_at": "zone-boundary point k = (0.5, 0.5, 0)", "conduction_bottom_at": "zone-boundary point k = (0.5, 0.5, 0)", "least_direct_gap_eV": 3.94, "sizes_of_the_largest_moments_within_atomic_spheres_μB": {"Co": 2.63}}, "ground_state": {"method": "r²SCAN+U", "program": "dft", "energy_above_hull_meV_per_atom": 0, "band_gap_eV": 3.07, "magnetic_order": "ferromagnetic", "kind_of_order_is_decided_in_this_method": false}, "notes_on_the_results": {"notes": ["Both edges belong to the minority spin.", "The valence bands are as high at Γ, to within 0.01 eV.", "The conduction bands are as low at the zone-boundary point k = (1, 0, 0), to within 0.01 eV.", "The remaining notes are on the crystal's structure and ground state.", "The magnetic order is undecided, since the lowest states are too close to rank with confidence. The spins lie 7.4 Å or more apart and hardly couple, so they would be paramagnetic at all but the lowest temperatures.", "The gap depends on the order: in r²SCAN+U and on the same k-points, another state, with opposed spins and no net moment, has a gap that is 0.05 eV wider."]}, "run_times": {"this_property": ["HSE06 single point with band energies (78 atoms, 4 k-points, bands at 1 k-point, spin-polarised): 7.4 min on 32 vCPUs (Intel Xeon)."]}}